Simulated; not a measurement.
{"formula": "Dy3Ru4Si12", "space_group": "Cmce", "property": "plasma frequency and Fermi velocity", "method": {"name": "r²SCAN", "program": "Our DFT code and BoltzTraP2 26.3.1", "known_error": "In our tests on 28 metals, its plasma frequencies missed the measured ones by 13% in the median and were mostly too high, most of all in the magnets Fe and FeSn, at 1.7 and 2.6 times the measured."}, "notes": ["BoltzTraP2 interpolated the bands from 3069 irreducible k-points. The sums over the Fermi surface are at 300 K, without spin–orbit coupling. The plasma frequency is Drude's, unscreened. All electrons are taken to have one mean free path λ, which isn't calculated. Correlations that make electrons heavier are left out.", "The remaining notes are on the crystal's structure and ground state.", "Dy is calculated as trivalent, with its 4f electrons held in the core, so their moment and levels are left out. Its PAW file is pslibrary's, regenerated with an added f projector that was set by agreement with VASP."], "structure": {"cell": {"a": 18.441, "b": 8.098, "c": 8.102}, "sites": [["Dy", "4a", 0, 0, 0], ["Dy", "8e", 0.25, 0.2468, 0.25], ["Ru", "8d", 0.169, 0, 0], ["Ru", "8f", 0, 0.127, 0.6272], ["Si", "8d", 0.2945, 0, 0], ["Si", "8f", 0, 0.1662, 0.3341], ["Si", "16g", 0.1172, 0.0042, 0.7273], ["Si", "16g", 0.1172, 0.2273, 0.5055]], "relaxed_in": "r²SCAN", "starting_structure": "a calculated one from the Materials Project"}, "values": {"plasma_frequency_eV": 1.91, "rms_fermi_velocity_1e5_m_per_s": 3.33, "resistivity_times_mean_free_path_1e-16_ohm_m2": 48.3, "lowest_plasma_frequency_eV": 1.86, "highest_plasma_frequency_eV": 1.95, "resistivity_times_mean_free_path_along_best_axis_1e-16_ohm_m2": 46.2, "resistivity_times_mean_free_path_along_worst_axis_1e-16_ohm_m2": 50.8}, "ground_state": {"method": "r²SCAN", "program": "our DFT code", "energy_above_hull_meV_per_atom": 3, "magnetic_order_without_4f_moments": "none"}, "notes_on_the_results": {"notes": ["The plasma frequency is 1.95 eV along b, 1.93 along c and 1.86 along a, with a root mean square of 1.91. On their own k-mesh, these sums have 0.20 states per eV and atom at the Fermi level.", "The resistivity times λ is 46.2 × 10⁻¹⁶ Ω m² along b, 48.2 along c and 50.8 along a, with a harmonic mean of 48.3."]}, "run_times": {"this_property": ["Our DFT code, r²SCAN single point with band energies, 16 runs (38 atoms, 90 k-points): from 37 s (bands at 36 k-points) to 2.5 min (bands at 614 k-points) on 16 vCPUs (AMD EPYC), summing to 30 min.", "BoltzTraP2, band interpolation and Boltzmann transport, 6 runs (38 atoms): from 2 s (6 bands, 36 irreducible k-points) to 53 s (7 bands, 3,069 irreducible k-points) on 4 vCPUs (Intel Xeon), summing to 69 s.", "Together these used 8.1 vCPU-hours."]}}